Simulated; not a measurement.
{"formula": "Mo2AlSi3", "space_group": "P1", "property": "relaxed structure and formation energy", "method": {"name": "r²SCAN", "program": "dft", "known_error": "On alloys and other crystals with few anions or none in our tests, it missed measured formation enthalpies by 0.05 eV per atom and volumes by 1.5% on average. Its competing phases and elements may have used any of our builds. Put on one zero, their energies agreed within 0.13 meV per atom in nine of ten, but about one magnetic run in fifty ended in another state."}, "notes": ["A learned potential took the relaxation's first steps, and DFT finished it. No distortion of lower symmetry was looked for, except any that an order of spins or orbitals brings, so the crystal may be unstable against one.", "The hull is built from a list of measured and predicted phases of these elements, in the same method. Most of those were relaxed by a learned potential and then loosely by DFT, which in a few left the potential's cell as it was.", "In our tests the cohesive energies of 22 transition metals missed by 0.4 eV per atom on average, and a compound carries its elements' errors in proportion.", "The states at the Fermi level are averaged over about 0.1 eV.", "A label such as Mo1 counts that element's sites, in the structure's order.", "The formation energy is relative to bcc Mo, fcc Al and diamond Si."], "structure": {"cell": {"a": 4.665, "b": 4.674, "c": 13.067, "alpha": 90.03, "beta": 90.16, "gamma": 119.89}, "sites": [["Mo", "1a", 0, 0, 0], ["Mo", "1a", 0.0012, 0.0063, 0.5061], ["Mo", "1a", 0.4963, 0.4967, 0.8423], ["Mo", "1a", 0.4989, 0.4986, 0.3431], ["Mo", "1a", 0.9958, 0.502, 0.6728], ["Mo", "1a", 0.9958, 0.4979, 0.1662], ["Al", "1a", 0.1732, 0.8373, 0.336], ["Al", "1a", 0.6589, 0.8382, 0.6727], ["Al", "1a", 0.6612, 0.8374, 0.1736], ["Si", "1a", 0.1755, 0.8392, 0.836], ["Si", "1a", 0.3317, 0.1687, 0.1714], ["Si", "1a", 0.3339, 0.1709, 0.6714], ["Si", "1a", 0.3375, 0.6812, 0.0045], ["Si", "1a", 0.3367, 0.6828, 0.5052], ["Si", "1a", 0.656, 0.3193, 0.0066], ["Si", "1a", 0.6615, 0.3246, 0.5056], ["Si", "1a", 0.8203, 0.1656, 0.839], ["Si", "1a", 0.8296, 0.1698, 0.339]], "relaxed_in": "r²SCAN", "before_relaxation": {"source": "a guess, made by putting other elements into another crystal's structure, and relaxing or resizing it with learned potentials", "space_group": "P1", "cell": {"a": 4.637, "b": 4.648, "c": 13.181, "alpha": 90.01, "beta": 90.19, "gamma": 119.85}, "sites": [["Mo", "1a", 0, 0, 0], ["Mo", "1a", 0.0014, 0.0062, 0.506], ["Mo", "1a", 0.4949, 0.4957, 0.8413], ["Mo", "1a", 0.4992, 0.4975, 0.3418], ["Mo", "1a", 0.9953, 0.5017, 0.6729], ["Mo", "1a", 0.9961, 0.4967, 0.1664], ["Al", "1a", 0.1688, 0.8352, 0.3358], ["Al", "1a", 0.6611, 0.8364, 0.6721], ["Al", "1a", 0.6641, 0.8352, 0.1731], ["Si", "1a", 0.1683, 0.8348, 0.8361], ["Si", "1a", 0.332, 0.1685, 0.1707], ["Si", "1a", 0.332, 0.1699, 0.6716], ["Si", "1a", 0.3352, 0.6742, 0.0045], ["Si", "1a", 0.3347, 0.6763, 0.505], ["Si", "1a", 0.6618, 0.3272, 0.006], ["Si", "1a", 0.6652, 0.3329, 0.5056], ["Si", "1a", 0.8244, 0.1664, 0.8384], ["Si", "1a", 0.8323, 0.1701, 0.3387]]}}, "values": {"formation_energy_eV_per_atom": -0.449, "energy_above_hull_meV_per_atom": 0, "cohesive_energy_eV_per_atom": 5.26, "band_gap_eV": 0.0, "states_at_fermi_level_per_eV_per_atom": 0.32, "unenhanced_sommerfeld_coefficient_mJ_per_K2_per_mol_of_atoms": 0.75, "density_g_per_cm3": 6.11, "volume_Å3_per_atom": 13.72, "magnetic_order": "none", "dimensions_of_bonding": 3, "is_polar": true, "nearest_neighbours_Å": {"Mo–Si": 2.49, "Si–Si": 2.53, "Al–Si": 2.54}, "neighbours": {"Mo1 and Mo3": "9 Si at 2.52 to 2.76 Å, 1 Al at 2.62 to 2.65 Å and 4 Mo at 3.11 to 3.22 Å", "Mo2": "8 Si at 2.54 to 2.76 Å, 2 Al at 2.58 and 2.62 Å and 4 Mo at 3.15 to 3.20 Å", "Mo4 and Mo6": "6 Si at 2.49 to 2.72 Å, 4 Al at 2.61 to 2.73 Å and 4 Mo at 3.15 to 3.29 Å", "Mo5": "7 Si at 2.53 to 2.71 Å, 3 Al (1 at 2.68, 1 at 2.69 and 1 at 2.72 Å) and 4 Mo at 3.19 to 3.22 Å", "Al1, Al2 and Al3": "5 Si at 2.54 to 2.73 Å and 5 Mo at 2.58 to 2.73 Å", "Si1, Si6 and Si7": "5 Mo at 2.49 to 2.76 Å and 5 Si at 2.53 to 2.76 Å", "Si2 and Si9": "1 Si at 2.53 to 2.54 Å, 4 Al at 2.54 to 2.73 Å and 5 Mo at 2.57 to 2.72 Å", "Si3": "2 Si at 2.54 Å, 5 Mo at 2.54 to 2.71 Å and 3 Al (1 at 2.66, 1 at 2.70 and 1 at 2.73 Å)", "Si4 and Si8": "5 Mo at 2.52 to 2.76 Å, 4 Si at 2.54 to 2.76 Å and 1 Al at 2.54 to 2.56 Å", "Si5": "5 Mo at 2.54 to 2.74 Å, 2 Al at 2.54 and 2.56 Å and 3 Si (1 at 2.60, 1 at 2.73 and 1 at 2.76 Å)"}, "shortest_distances_of_other_pairs_Å": {"Al–Al": 3.12}, "lowest_mixture_of_other_formulas": [{"formula": "Mo3Al2Si4", "space_group": "C2", "share_of_atoms": 0.75, "formation_energy_eV_per_atom": -0.438, "structure_is_from": "the Materials Project"}, {"formula": "MoSi2", "space_group": "I4/mmm", "share_of_atoms": 0.25, "formation_energy_eV_per_atom": -0.471, "structure_is_from": "the Materials Project"}], "energy_above_that_mixture_meV_per_atom": -2}, "notes_on_the_results": {"notes": ["Another structure of this formula, one built by analogy with a form of W₂AlSi₃, in space group P4mm, lies 38 meV per atom above the crystal.", "The relaxed crystal is itself among the listed phases, one built by analogy with a form of Mo₂AlGe₃.", "No lower state came from starting with parallel or opposed spins."]}, "run_times": {"relaxation_and_ground_state": ["The learned potential PET-MAD, first guess at the structure, which DFT may not use (18 atoms): 14 s on 4 vCPUs (Intel Xeon).", "r²SCAN single point, 16 runs: from 10 s (18 atoms, 160 k-points, light settings) to 46 s (36 atoms, 80 k-points, spin-polarised, light settings) on 16 vCPUs (AMD EPYC), summing to 6.4 min.", "r²SCAN relaxation (18 atoms, 192 k-points, 6 steps): 37 s on 16 vCPUs (AMD EPYC).", "r²SCAN single point with band energies (18 atoms, 216 k-points, bands at 452 k-points): 40 s on 16 vCPUs (AMD EPYC).", "Together these used 2.1 vCPU-hours."]}}